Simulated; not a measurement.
{"material": "amorphous Si₄₉Al₃₂P₁₉ oxide", "nominal_atomic_percent": {"Al": 10.9, "O": 65.93, "P": 6.47, "Si": 16.7}, "how_its_cells_were_made": "The learned potential PET-MAD-S 1.6 cooled 6 melts of about 102 atoms (starting temperature 4000 to 4400 K) at 89 to 98 K/ps, with its pressure corrected to DFT's, to 45% of their starting temperature, and then to 300 K in a few ps. VASP, in r²SCAN+rVV10 without spin, then relaxed each glass's atoms and volume at 0 K. Springs kept the hot anions from pairing. So fast a quench leaves more disorder than a real glass has, and the composition may really crystallise or unmix.", "cell": "Number 6 of 6. One cell's values scatter about the glass's.", "atoms_in_the_cell": {"Al": 11, "O": 68, "P": 7, "Si": 17}, "structure": {"method": "A learned potential's quench, last relaxed in r²SCAN+rVV10 by our DFT code.", "cubic_cell_side_angstrom": 11.343, "positions_angstrom": {"Al": [[2.99, 0.69, 5.7], [10.29, 3.35, 8.12], [5.39, 7.42, 4.72], [5.52, 10.63, 4.48], [5.03, 5.96, 8.66], [8.03, 8.88, 4.16], [1.03, 2.63, 5.94], [2.74, 9.19, 4.18], [11.05, 0.45, 6.54], [8.28, 3.52, 3.52], [11.32, 7.41, 3.49]], "O": [[1.34, 0.83, 6.19], [6.16, 0.25, 3.11], [6.17, 9.0, 4.36], [6.55, 9.42, 9.97], [3.23, 11.29, 0.79], [10.78, 2.19, 6.88], [6.37, 0.14, 5.83], [2.09, 6.61, 11.24], [10.39, 1.27, 0.35], [8.04, 1.79, 3.74], [4.89, 4.8, 1.3], [0.41, 7.26, 1.85], [2.64, 2.38, 4.98], [8.28, 10.61, 3.9], [4.47, 2.26, 0.82], [8.07, 10.84, 7.59], [10.9, 11.26, 2.55], [8.59, 3.7, 8.24], [10.76, 5.91, 4.18], [4.79, 3.64, 5.1], [3.68, 7.74, 5.24], [8.5, 5.87, 7.06], [4.06, 1.22, 9.82], [6.17, 0.87, 8.27], [4.44, 5.38, 7.1], [5.76, 9.84, 7.53], [3.81, 0.66, 7.2], [6.4, 6.86, 5.98], [1.48, 7.65, 4.47], [9.32, 9.3, 9.47], [10.62, 10.54, 7.58], [1.87, 3.74, 7.08], [9.92, 3.9, 2.8], [7.54, 8.03, 8.03], [4.18, 5.38, 10.0], [4.97, 7.67, 8.7], [8.36, 7.83, 2.83], [6.76, 6.49, 1.21], [3.25, 3.47, 2.77], [1.34, 10.32, 4.04], [0.28, 3.63, 4.69], [9.94, 9.97, 0.55], [8.36, 0.41, 1.72], [1.8, 9.12, 0.59], [8.76, 7.68, 0.15], [2.59, 4.07, 0.22], [1.76, 5.19, 9.13], [5.74, 0.04, 0.14], [3.46, 9.21, 2.62], [6.99, 4.37, 2.84], [9.13, 4.13, 5.01], [1.72, 6.27, 6.82], [6.78, 4.05, 6.59], [2.71, 5.19, 4.66], [4.75, 2.98, 7.83], [11.12, 4.88, 7.72], [10.72, 2.74, 9.7], [5.29, 6.34, 3.4], [3.77, 10.66, 4.84], [0.64, 0.52, 9.84], [11.22, 7.94, 10.69], [6.7, 5.29, 8.74], [6.89, 9.2, 1.2], [10.57, 9.03, 3.75], [4.45, 9.08, 0.19], [8.65, 8.21, 5.63], [9.44, 0.62, 9.5], [10.54, 11.26, 4.95]], "P": [[7.65, 4.74, 7.69], [7.68, 0.45, 3.14], [10.77, 1.27, 10.15], [10.42, 4.41, 4.18], [6.59, 11.12, 7.28], [1.3, 5.02, 7.69], [11.17, 10.43, 3.86]], "Si": [[2.44, 6.62, 5.34], [7.7, 7.78, 1.37], [2.7, 5.32, 10.52], [9.9, 0.03, 1.27], [3.35, 3.71, 4.33], [1.04, 7.7, 0.46], [3.22, 9.67, 1.09], [4.34, 0.87, 0.05], [6.18, 8.65, 8.62], [5.12, 4.02, 6.64], [7.79, 7.3, 6.61], [9.82, 8.7, 10.87], [6.01, 5.49, 2.24], [5.9, 9.77, 0.06], [3.8, 3.66, 1.25], [9.4, 10.61, 8.57], [4.58, 1.46, 8.32]]}}, "density": {"method": "The volume that VASP's r²SCAN+rVV10 gave after the learned potential's quench.", "known_error": "It was 4% from the measured density (root mean square) in 45 oxide glasses and dense films.", "g_per_cm3": 2.37}, "thermal_conductivity": {"method": "Calculated by the harmonic theory of Allen and Feldman, in r²SCAN+rVV10 without spin, by our plane-wave PAW DFT code. That relaxed the cell's atoms again at its volume, to 0.003 eV/Å, and found its force constants by perturbation theory, at 500 eV and Γ. They were interpolated to 4×4×4 wavevectors, with the long-ranged forces of the Born charges. A mode's diffusivity sums its couplings to the others by the heat flux, and we gave that sum's delta function a Gaussian's standard deviation of 1.5 meV, which is four spacings of the lower half of the modes. The modes have Bose–Einstein statistics, and the structure is frozen at every temperature. Anharmonicity, the long free paths of sound waves, any electrons' heat and a film's interfaces are left out.", "known_error": "It usually reads low, and it failed its check on films. For about 55 bulk oxide glasses at room temperature, it gave a median 0.8 of the measured value, and 0.65 to 1.1 for eight in ten. About a quarter of those were measured as diffusivities, which we multiplied by our own heat capacities. For 19 oxide and nitride films the median was 0.8 too, but that range was 0.5 to 1.6, and it predicted the changes between one laboratory's films no better than assuming none. In–Zn and In–Ga–Zn oxides read 0.45 to 0.75, and no oxide of Hf or Zr could be checked. Other temperatures are nearly unchecked, and the cold values can be much lower still, as Si₃N₄'s was at 100 K.", "at_300_k_w_per_m_k": 0.902, "along_x_y_and_z_at_300_k_w_per_m_k": [0.782, 0.99, 0.935], "by_temperature_w_per_m_k": {"100 K": 0.451, "150 K": 0.626, "200 K": 0.748, "250 K": 0.836, "300 K": 0.902, "400 K": 0.993, "500 K": 1.05, "600 K": 1.09}}, "dielectric_response": {"method": "Perturbation theory in r²SCAN+rVV10 by our DFT code, on a shifted 2×2×2 mesh, with the ions' part from the harmonic modes at Γ. One soft mode can dominate that part in a cell.", "known_error": "These weren't themselves checked against measurements. In 356 oxide cells both constants were a median 2% above those of a method in VASP, whose static constant erred by about 25% against measured oxides. That one was 1.6 to 1.8 times too high for five of nine films with much La or Zr, and only 0.4 to 0.6 of the four highest measured constants, those of Nb₂O₅, SrTa₂O₆, LaLuO₃ and a bismuth borate.", "electronic_dielectric_constant": 2.23, "static_dielectric_constant": 4.36, "mean_born_charges_e": {"Al": 2.7, "O": -1.59, "P": 3.44, "Si": 3.22}}, "run_times": ["r²SCAN+rVV10 relaxation, perturbation theory with a field and Allen–Feldman sums in our DFT code (103 atoms): 453 s on 16 vCPUs (AMD EPYC)."]}